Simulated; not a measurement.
{"formula": "Y3Ti2Al9", "space_group": "Immm", "property": "magnetic ground state among collinear orders", "method": {"name": "r²SCAN", "program": "dft", "known_error": "On metals with no moment on V to Ni or in an f shell in our tests, it told rightly whether a magnet has a net moment or is an antiferromagnet in 4 of 7, gave moments to 7 of 18 that have no magnetic order, and made weak magnets' moments several times too large. Its competing phases and elements may have used any of our builds. Put on one zero, their energies agreed within 0.13 meV per atom in nine of ten, but about one magnetic run in fifty ended in another state."}, "notes": ["The moments are spins alone, and a site's is that within a sphere whose radius is about 0.4 of its atom's shortest bond."], "caution": "Some of these results are doubtful; see the notes after them.", "values": {"magnetic_order": "antiferromagnetic", "kind_of_order_is_decided_in_this_method": true, "net_moment_μB_per_formula_unit": 0.0, "site_moments_μB": {"Ti": [0.73, -0.73]}, "list_of_orders": [{"order": "the ground state's order (spins opposed in all of the Ti–Ti pairs at 3.48 Å, none at 4.33 Å and none at 7.09 Å)", "energy_meV_per_magnetic_atom": -50}, {"order": "spins opposed in all of the Ti–Ti pairs at 3.48 Å, none at 4.33 Å and all at 7.09 Å", "energy_meV_per_magnetic_atom": -42}, {"order": "spins opposed in all of the Ti–Ti pairs at 3.48 Å, all at 4.33 Å and half at 7.09 Å (0.6 μB on Ti)", "energy_meV_per_magnetic_atom": -25}, {"order": "no moments", "energy_meV_per_magnetic_atom": 0}]}, "structure": {"cell": {"a": 4.33, "b": 9.617, "c": 13.228}, "sites": [["Y", "2a", 0, 0, 0], ["Y", "4i", 0, 0, 0.2995], ["Ti", "4h", 0, 0.1807, 0.5], ["Al", "2d", 0.5, 0, 0.5], ["Al", "8l", 0, 0.2818, 0.1339], ["Al", "8l", 0, 0.3616, 0.3416]], "relaxed_in": "r²SCAN", "starting_structure": "a calculated one from the Alexandria database"}, "ground_state": {"method": "r²SCAN", "program": "dft", "energy_above_hull_meV_per_atom": 88}, "notes_on_the_results": {"notes": ["By their coarse meshes of k-points, the list's energies can be several meV off.", "Spins are opposed in all of the Ti–Ti pairs at 3.48 Å and in none at 4.33 Å. The spins form (010) layers 1.3 to 3.5 Å apart, two up and two down. Only some starts reach its moments, and DFT often gives such a metal moments that the real one lacks, so this one's may not be real.", "This is the lowest state found from 19 collinear starts. The list's distances and energies, per Ti, are from rougher runs with fewer k-points, on one structure close to the final one. With the two compared states relaxed and with the full k-points, this state lies 37 meV per Ti below the state without moments."]}}